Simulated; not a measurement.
{"material": "amorphous Si₅₈C₃₀H₆N₆ at 2.078 g/cm³", "family": "covalent amorphous films", "design": {"base": "Si", "second": "H", "second_percent": 6, "third": "C", "third_percent": 30, "fourth": "N", "fourth_percent": 6, "packing": 83}, "nominal_atomic_percent": {"C": 30.0, "H": 6.0, "N": 6.0, "Si": 58.0}, "method": "One cell of this glass, which learned potentials quenched from the melt and DFT then relaxed. One cell's values scatter about the glass's. Springs hindered gas molecules from forming while it was hot, and where there is Si they also hinder any O from bonding to C or H. The density is an input. So fast a quench leaves far more dangling bonds than a real film has, and the composition may really crystallise or unmix. VASP then calculated the cells in r²SCAN+rVV10 at one k-point, without spin. A cell counts as relaxed if no force is over 0.15 eV/Å. A learned potential proposes how the ions follow a strain or a field, and directions in which it slides are pinned. That can leave one cell's modulus a fifth too high. The moduli are Voigt's averages, an upper bound. Neighbours are counted within 0.4 Å of the sum of their covalent radii but not across four-membered rings, and their means are over the atoms other than hydrogen. The mean bond length averages each kind of bond's median, and leaves out bonds to hydrogen. The formation energy is from the elements' crystals and molecules, whose runs had their own cutoff and k-meshes, with no correction. The electrons' responses are plain r²SCAN's. The spectrum is of independent electrons on a finer mesh, with the empty bands raised by HSE06's shift. The index is at 633 nm, from ε∞ in a finite field, with that spectrum's dispersion. A defect's absorption can pull a cell's index below √ε∞.", "check_against_measurements": {"summary": "Against measurements on deposited films, at their measured densities, this method's mean error, and its root-mean-square error in a change, were: Young's modulus 15% high and 31% (9 cases, and 4 with no value); index 31% high and 76% (10 cases, and 7 with no value); dielectric constant κ 4% low and 23% (13 cases, and 1 with no value). Over amorphous materials of all sorts, they were 1% high and 2% for 50 bond lengths, and 1% high and 13% for 53 coordination numbers. The index did no better than predicting no change. No formation energy or thermal conductivity was compared.", "properties": {"Young's modulus": {"bar": "missed, with an error in a change of 31%, against a bar of 22% and 143% for predicting no change", "least_change_taken_as_resolved": "37%"}, "dielectric constant κ": {"bar": "missed, with an error in a change of 23%, against a bar of 15% and 40% for predicting no change", "least_change_taken_as_resolved": "27%"}, "mean bond length": {"bar": "missed, with an error in a change of 2.7% among films, against a bar of 2% and 22% for predicting no change", "least_change_taken_as_resolved": "4%"}, "mean coordination number": {"bar": "missed, with an error in a change of 13% (15% among films), against a bar of 10% and 69% for predicting no change", "least_change_taken_as_resolved": "17%"}}, "failed": {"refractive index": "an error in a change of 76%, against a bar of 3.5% and 18% for predicting no change"}}, "atoms_in_the_cell": {"C": 31, "H": 6, "N": 6, "Si": 60}, "density_g_per_cm3": 2.078, "youngs_modulus_gpa": 110.954, "mean_coordination": 3.835, "mean_bond_length_angstrom": 2.015, "formation_energy_ev_per_atom": 0.194, "pressure_gpa": -4.533, "bulk_modulus_gpa": 52.914, "shear_modulus_gpa": 48.219, "hse06_gap_between_levels_at_gamma_ev": 0.327, "failures": ["It gave no response to a field. Its gap in r²SCAN is under 0.25 eV, which is too narrow for a finite field."], "structure_from_the_learned_potential": {"cubic_cell_side_angstrom": 11.972, "positions_angstrom": {"C": [[4.473, 1.389, 10.828], [11.411, 8.16, 7.899], [0.071, 7.23, 10.608], [6.895, 10.806, 11.062], [3.925, 10.394, 11.043], [3.174, 3.263, 9.223], [1.592, 9.073, 3.669], [5.545, 8.237, 0.487], [9.461, 6.69, 9.0], [2.25, 11.184, 1.616], [8.477, 9.109, 0.888], [6.413, 3.377, 10.505], [10.283, 11.874, 0.552], [6.765, 7.188, 7.216], [2.418, 0.564, 9.201], [0.916, 11.033, 11.171], [1.671, 7.901, 6.074], [8.888, 8.873, 6.805], [11.816, 11.736, 3.276], [5.035, 11.205, 8.388], [2.464, 8.329, 11.919], [8.17, 11.342, 8.287], [7.288, 8.647, 9.714], [9.666, 11.825, 5.779], [9.179, 10.343, 3.142], [2.235, 9.53, 8.746], [11.507, 11.452, 8.355], [3.961, 5.886, 7.289], [4.139, 7.419, 4.361], [10.061, 9.728, 10.409], [11.601, 9.191, 1.247]], "H": [[0.759, 6.624, 1.278], [7.457, 5.257, 0.238], [10.873, 2.155, 2.094], [8.184, 2.122, 4.924], [10.202, 2.52, 6.212], [3.839, 5.591, 10.048]], "N": [[2.689, 10.748, 6.129], [11.594, 10.062, 5.617], [9.541, 7.43, 3.178], [4.299, 8.59, 6.993], [7.092, 10.095, 5.371], [4.614, 7.797, 9.616]], "Si": [[11.402, 11.675, 6.58], [9.907, 11.259, 9.248], [0.687, 7.722, 0.272], [5.844, 11.376, 2.153], [5.305, 5.937, 4.092], [3.032, 5.113, 8.91], [2.654, 1.875, 10.614], [7.817, 1.237, 7.999], [5.004, 2.612, 9.504], [3.781, 7.844, 1.199], [7.397, 5.385, 7.022], [2.89, 0.195, 5.018], [7.326, 10.188, 3.643], [5.46, 10.136, 0.092], [4.069, 11.809, 9.9], [6.71, 10.508, 9.223], [3.21, 6.225, 3.019], [8.197, 2.798, 9.849], [11.392, 0.809, 1.748], [9.047, 1.607, 6.024], [9.357, 0.849, 11.054], [6.96, 8.44, 1.741], [9.726, 5.339, 5.944], [10.652, 8.644, 6.34], [9.872, 8.79, 2.099], [8.178, 7.859, 8.28], [1.127, 11.156, 9.28], [5.986, 7.54, 10.68], [10.899, 6.261, 7.843], [3.485, 8.866, 3.311], [1.359, 0.545, 0.427], [0.784, 10.247, 2.466], [10.44, 11.053, 4.282], [3.617, 10.086, 7.506], [8.404, 10.642, 6.543], [5.766, 2.156, 11.928], [2.39, 10.215, 0.062], [4.114, 2.062, 6.089], [0.889, 6.177, 9.289], [0.645, 0.86, 4.709], [1.047, 7.31, 4.305], [5.499, 1.023, 7.708], [8.434, 5.141, 9.22], [7.743, 7.199, 3.588], [8.314, 9.471, 11.056], [2.802, 1.925, 8.01], [5.076, 4.69, 6.243], [3.637, 11.257, 2.937], [6.826, 5.224, 10.855], [8.846, 11.045, 1.423], [7.266, 0.31, 0.159], [10.598, 7.02, 4.556], [10.718, 8.057, 9.672], [1.251, 8.072, 7.922], [1.439, 9.648, 5.431], [7.433, 8.326, 5.765], [11.221, 10.411, 11.777], [3.429, 7.389, 6.074], [3.291, 8.81, 10.185], [5.025, 7.367, 7.953]]}}, "structure_relaxed_by_dft": {"cubic_cell_side_angstrom": 11.972, "positions_angstrom": {"C": [[4.513, 1.332, 10.919], [11.423, 8.178, 7.92], [0.06, 7.226, 10.614], [6.901, 10.785, 11.042], [3.925, 10.371, 11.037], [3.247, 3.261, 9.324], [1.614, 9.116, 3.655], [5.537, 8.224, 0.488], [9.491, 6.658, 8.987], [2.237, 11.225, 1.603], [8.479, 9.139, 0.873], [6.468, 3.327, 10.566], [10.265, 11.896, 0.526], [6.778, 7.158, 7.212], [2.467, 0.572, 9.22], [0.916, 11.061, 11.164], [1.661, 7.9, 6.064], [8.898, 8.846, 6.816], [11.794, 11.77, 3.268], [5.052, 11.176, 8.39], [2.434, 8.347, 11.909], [8.176, 11.323, 8.271], [7.305, 8.603, 9.707], [9.65, 11.819, 5.771], [9.16, 10.369, 3.116], [2.246, 9.543, 8.744], [11.529, 11.482, 8.347], [3.967, 5.871, 7.324], [4.113, 7.416, 4.339], [10.066, 9.724, 10.403], [11.599, 9.217, 1.245]], "H": [[0.725, 6.654, 1.311], [7.497, 5.287, 0.226], [10.855, 2.184, 2.096], [7.935, 1.888, 4.862], [9.948, 2.613, 5.97], [3.877, 5.625, 10.126]], "N": [[2.686, 10.744, 6.134], [11.579, 10.045, 5.581], [9.553, 7.472, 3.196], [4.307, 8.585, 6.99], [7.126, 10.037, 5.366], [4.629, 7.801, 9.611]], "Si": [[11.394, 11.696, 6.569], [9.916, 11.252, 9.24], [0.663, 7.738, 0.28], [5.823, 11.31, 2.153], [5.267, 5.903, 4.068], [3.074, 5.108, 8.988], [2.715, 1.832, 10.663], [7.803, 1.225, 8.023], [5.038, 2.555, 9.618], [3.752, 7.864, 1.202], [7.391, 5.34, 7.044], [2.85, 0.192, 5.028], [7.321, 10.181, 3.634], [5.459, 10.114, 0.061], [4.121, 11.794, 9.923], [6.727, 10.475, 9.207], [3.127, 6.246, 3.046], [8.24, 2.781, 9.879], [11.371, 0.839, 1.732], [8.9, 1.552, 5.95], [9.342, 0.848, 11.008], [6.953, 8.458, 1.74], [9.732, 5.44, 5.975], [10.671, 8.646, 6.366], [9.876, 8.826, 2.087], [8.201, 7.824, 8.274], [1.159, 11.164, 9.273], [5.991, 7.51, 10.676], [10.951, 6.267, 7.856], [3.518, 8.9, 3.285], [1.346, 0.574, 0.402], [0.777, 10.283, 2.464], [10.42, 11.066, 4.259], [3.627, 10.082, 7.51], [8.408, 10.612, 6.544], [5.687, 2.24, 0.177], [2.383, 10.23, 0.055], [4.136, 2.021, 6.059], [0.96, 6.204, 9.299], [0.631, 0.891, 4.737], [1.091, 7.327, 4.268], [5.477, 0.982, 7.703], [8.45, 5.121, 9.232], [7.75, 7.226, 3.539], [8.317, 9.45, 11.04], [2.958, 1.924, 8.061], [5.075, 4.71, 6.228], [3.627, 11.328, 2.93], [6.833, 5.207, 10.853], [8.803, 11.076, 1.384], [7.236, 0.342, 0.102], [10.651, 7.025, 4.512], [10.725, 8.07, 9.677], [1.274, 8.075, 7.935], [1.446, 9.649, 5.421], [7.447, 8.288, 5.764], [11.221, 10.428, 11.763], [3.423, 7.396, 6.074], [3.285, 8.8, 10.18], [5.034, 7.359, 7.946]]}}, "run_times": ["melt and quenches on learned NEPs in LAMMPS, and an anneal on PET-MAD-S 1.6, 6 runs (102 to 106 atoms): 4,521 to 5,023 s each on 4 vCPUs (AMD EPYC).", "r²SCAN+rVV10 relaxation in VASP, 4 runs (103 to 106 atoms): 816 to 2,000 s each on 16 vCPUs (AMD EPYC).", "r²SCAN response to a field in VASP, with no result, 2 runs: 64 to 97 s each on 16 vCPUs (AMD EPYC, Intel Xeon).", "r²SCAN+rVV10 elastic constants in VASP, 4 runs (103 to 106 atoms): 945 to 1,799 s each on 16 vCPUs (AMD EPYC, Intel Xeon).", "HSE06 levels in VASP, 3 runs (103 to 106 atoms): 99 to 193 s each on 16 vCPUs (AMD EPYC, Intel Xeon).", "r²SCAN optical spectrum in VASP, 3 runs (103 to 106 atoms): 405 to 1,109 s each on 16 vCPUs (AMD EPYC, Intel Xeon).", "r²SCAN response to a field in VASP (103 atoms): 2,305 s on 16 vCPUs (AMD EPYC).", "r²SCAN+rVV10 force constants in VASP (103 atoms): 773 s on 16 vCPUs (AMD EPYC)."]}